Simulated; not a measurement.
{"material": "AuGa₂ on GaN(0001)", "family": "contacts to nitride semiconductors", "design": {"semiconductor": "GaN", "face": "(0001)", "contact": "AuGa2"}, "name": "AuGa₂ on GaN(0001)", "semiconductor": "GaN", "semiconductor_face": "(0001)", "contact": "AuGa2", "contact_structure": "fluorite type", "contact_space_group": "Fm-3m", "spin": "none, so any magnetic order is left out", "terminating_element": null, "segregated_element": null, "method": "Periodic cells of alternating semiconductor and contact, each with two interfaces and its own orientation of the contact, which takes the strain. The learned potential PET-MAD chose each cell's endings and arrangement. Our DFT code then relaxed all but the semiconductor's middle in r²SCAN (PAW, 480 eV). A barrier joins r²SCAN's Fermi level to the bulk's HSE06 band edges through the electrostatic potential in that middle, with spin–orbit coupling in the valence edge. It is the named face's, and the interface energy is the mean of that face's and the opposite one's. The interface energy is against the bulk semiconductor and the strained contact, whose strain energy is the learned potential's, at the chemical potentials given, which are in the middle of any range that is left free, and against the pure element for any added atoms. That with no reservoir has each cell at the potentials that favour it least, of those that the two crystals allow. A relaxation has settled once its forces are under 0.12 eV/Å and the next step promises under 0.03 eV, or once they are under 0.35 eV/Å and two steps have gained under 0.03 eV.", "check_against_measurements": {"summary": "This method failed its comparison with measurements on such contacts. Against published electron barriers of 13 contacts on GaN and AlN, it was 1.16 eV off (root mean square), though studies of n-type and p-type layers differ by more than that among themselves. Within one study, the difference between two contacts was 1.00 eV off, which is worse than the 0.42 eV of predicting none. AlGaN₂, BN, most compounds and interface energies are unchecked. That comparison came before the search was made to favour stoichiometric faces, and a rerun of most of its cases was still worse than predicting none. The calculated gaps of GaN and AlN are 3.15 and 5.61 eV, against a measured 3.43 (Liu et al., MRS Proceedings) and 6.02 (Physical Review B 82, 075208, 2010). So these values are this method's, and aren't known to be a real contact's.", "properties": {}}, "notes": ["with one cell, the barrier is that of the arrangement found, and another search could give a different one", "on this polar face the barrier is rough, as the potential's slope in the semiconductor's middle is followed in a straight line to the face", "every interface is clean and at 0 K; the search lets the outer 3 to 4 Å of each crystal mix, which for a reactive metal can take up most or all of the contact, as that may be only 11 Å thick", "the search is short and can miss the lowest arrangement, and the barriers have no image lowering or band bending", "the k-mesh is shifted to leave out the zone's centre, so states at a band's very edge aren't sampled; a negative barrier means that the Fermi level lies in the band, and its size is rough", "VASP supplied the band edges' small steps from the k-mesh to the true extrema, and the spin–orbit shift", "in choosing the cells, any more or less N than a stoichiometric face has was priced at whichever end of the semiconductor's range of chemical potentials favours it least", "the search could add or remove outer atoms, so the element that meets the contact needn't be the one that usually ends this face"], "electron_barrier_eV": 1.07, "hole_barrier_eV": 2.08, "hse06_band_gap_eV": 3.15, "interface_energy_J_per_m2": 1.21, "interface_energy_with_no_reservoir_J_per_m2": 1.29, "values_are": "means over the cells", "cells_without_a_result": 0, "barrier_standard_error_eV": 0.27, "barrier_standard_error_is": "from the 0.27 eV by which such a contact's cells usually scatter", "chemical_potentials_against_the_elements_eV": {"Ga": -0.17, "N": -1.14, "Au": -0.34}, "cells": [{"contact_face": "(111)", "contact_strains_percent": [-2.2, -2.2], "area_angstrom2": 61.6, "formula": "Au16Ga99N63", "electron_barrier_eV": 1.07, "hole_barrier_eV": 2.08, "interface_energy_J_per_m2": 1.21, "rough_electron_barrier_at_the_opposite_face_eV": 1.05, "k_mesh": [4, 4, 1], "largest_force_eV_per_angstrom": 0.078, "relaxation_settled": true, "thickest_mixed_layer_angstrom": 0.0, "contact_atoms": 52, "contact_atoms_over_3.6_angstrom_from_the_semiconductors": 38, "structure_from_the_learned_potential": {"lattice_angstrom": [[-1.594, 8.284, 0.0], [-6.377, -5.523, 0.0], [0.35, 0.728, 39.263]], "species": ["Ga", "Au", "Au", "Au", "Au", "Ga", "Ga", "Ga", "Ga", "Ga", "Ga", "Ga", "N", "N", "N", "N", "N", "N", "N", "Ga", "Ga", "Ga", "Ga", "Ga", "Ga", "Ga", "N", "N", "N", "N", "N", "N", "N", "Ga", "Ga", "Ga", "Ga", "Ga", "Ga", "Ga", "N", "N", "N", "N", "N", "N", "N", "Ga", "Ga", "Ga", "Ga", "Ga", "Ga", "Ga", "N", "N", "N", "N", "N", "N", "N", "Ga", "Ga", "Ga", "Ga", "Ga", "Ga", "Ga", "N", "N", "N", "N", "N", "N", "N", "Ga", "Ga", "Ga", "Ga", "Ga", "Ga", "Ga", "N", "N", "N", "N", "N", "N", "N", "Ga", "Ga", "Ga", "Ga", "Ga", "Ga", "Ga", "N", "N", "N", "N", "N", "N", "N", "Ga", "Ga", "Ga", "Ga", "Ga", "Ga", "Ga", "N", "N", "N", "N", "N", "N", "N", "Ga", "Ga", "Ga", "Ga", "Ga", "Ga", "Ga", "N", "N", "N", "N", "Ga", "N", "N", "N", "Ga", "Ga", "Ga", "Ga", "Ga", "Ga", "Ga", "Ga", "Ga", "Ga", "Au", "Au", "Au", "Au", "Ga", "Ga", "Ga", "Ga", "Ga", "Ga", "Ga", "Ga", "Au", "Au", "Au", "Au", "Ga", "Ga", "Ga", "Ga", "Ga", "Ga", "Ga", "Ga", "Au", "Au", "Au", "Au", "Ga", "Ga", "Ga", "Ga", "Ga", "Ga", "Ga", "Ga"], "cartesian_positions_angstrom": [[-3.437, -1.473, -14.462], [-3.482, 1.806, -14.19], [-6.125, -1.946, -14.382], [-3.68, 4.633, -14.904], [-6.634, 1.98, -14.495], [-6.844, -0.012, -12.761], [-1.39, 2.392, -12.707], [-4.75, -3.072, -12.555], [-5.002, 3.077, -12.648], [-3.069, 5.728, -12.597], [-2.764, -0.033, -12.572], [-0.145, 0.015, -12.562], [-6.389, -0.0, -10.81], [-1.575, 2.751, -10.764], [-4.794, -2.749, -10.647], [-4.782, 2.776, -10.719], [-3.217, 5.525, -10.649], [-3.159, 0.01, -10.675], [-1.571, 8.266, -10.614], [-1.592, 4.588, -10.088], [-4.791, 4.607, -10.009], [-6.356, 1.816, -10.063], [-4.792, -0.895, -10.11], [-6.379, -3.685, -10.011], [-3.184, 1.863, -10.085], [-1.581, -0.928, -9.979], [-1.588, 4.597, -8.133], [-4.783, 4.6, -8.078], [-6.365, 1.83, -8.113], [-4.784, -0.908, -8.143], [-6.378, -3.679, -8.08], [-3.185, 1.851, -8.131], [-1.592, -0.922, -8.058], [-7.956, 2.758, -7.447], [-3.179, 5.513, -7.446], [-6.374, -0.006, -7.464], [-3.197, 0.01, -7.464], [-4.781, -2.743, -7.458], [-1.598, 2.764, -7.454], [-4.779, 2.755, -7.453], [-4.781, -2.755, -5.513], [-6.377, -0.003, -5.518], [-3.191, 0.004, -5.516], [-4.782, 2.758, -5.51], [0.006, 0.0, -5.506], [-1.595, 2.762, -5.512], [-3.184, 5.519, -5.505], [-6.374, -3.679, -4.866], [-1.591, 4.602, -4.862], [-4.781, -0.917, -4.864], [-6.375, 1.838, -4.863], [-1.593, -0.918, -4.868], [-3.187, 1.842, -4.863], [-4.782, 4.602, -4.866], [-6.377, -3.682, -2.917], [-1.594, 4.602, -2.917], [-4.783, -0.92, -2.917], [-6.377, 1.841, -2.917], [-1.594, -0.92, -2.917], [-3.188, 1.841, -2.917], [-4.783, 4.602, -2.917], [-4.783, -2.761, -2.277], [-6.377, 0.0, -2.277], [-3.188, 0.0, -2.277], [-4.783, 2.761, -2.277], [0.0, 0.0, -2.277], [-1.594, 2.761, -2.277], [-3.188, 5.522, -2.277], [-4.783, -2.761, -0.32], [-6.377, 0.0, -0.32], [-3.188, 0.0, -0.32], [-4.783, 2.761, -0.32], [0.0, 0.0, -0.32], [-1.594, 2.761, -0.32], [-3.188, 5.522, -0.32], [-6.377, -3.682, 0.32], [-1.594, 4.602, 0.32], [-4.783, -0.92, 0.32], [-6.377, 1.841, 0.32], [-1.594, -0.92, 0.32], [-3.188, 1.841, 0.32], [-4.783, 4.602, 0.32], [-6.377, -3.682, 2.277], [-1.594, 4.602, 2.277], [-4.783, -0.92, 2.277], [-6.377, 1.841, 2.277], [-1.594, -0.92, 2.277], [-3.188, 1.841, 2.277], [-4.783, 4.602, 2.277], [-4.783, -2.761, 2.917], [-6.377, 0.0, 2.917], [-3.188, 0.0, 2.917], [-4.783, 2.761, 2.917], [0.0, 0.0, 2.917], [-1.594, 2.761, 2.917], [-3.188, 5.522, 2.917], [-4.783, -2.76, 4.884], [-6.378, 0.0, 4.875], [-3.191, -0.0, 4.875], [-4.783, 2.76, 4.874], [0.0, -0.003, 4.884], [-1.598, 2.761, 4.884], [-3.19, 5.522, 4.879], [-6.378, -3.682, 5.498], [-1.592, 4.607, 5.502], [-4.784, -0.913, 5.503], [-6.37, 1.838, 5.502], [-1.601, -0.921, 5.501], [-3.196, 1.836, 5.502], [-4.781, 4.596, 5.502], [-4.788, -0.903, 7.468], [-3.206, 1.829, 7.468], [-6.361, 1.832, 7.467], [-1.59, 4.607, 7.47], [-4.783, 4.592, 7.47], [-1.604, -0.919, 7.469], [-6.379, -3.683, 7.481], [-1.583, 8.256, 8.046], [-4.768, -2.736, 8.047], [-1.627, 2.762, 8.047], [-3.191, 5.522, 8.087], [-6.378, 0.005, 8.126], [-4.781, 2.757, 8.126], [-3.196, -0.002, 8.123], [-4.798, -2.722, 10.029], [-1.629, 2.732, 10.029], [-7.936, 2.748, 10.026], [-3.194, 5.52, 10.042], [-6.382, -3.684, 10.342], [-6.4, 0.027, 10.099], [-4.754, 2.761, 10.099], [-3.207, -0.031, 10.095], [-1.617, 4.597, 10.711], [-4.782, 4.617, 10.714], [-1.587, -0.936, 10.707], [-6.353, 1.875, 10.802], [-4.831, -0.912, 10.797], [-3.178, 1.795, 10.801], [-4.775, 0.903, 12.999], [-3.768, -3.338, 13.073], [-1.006, -0.587, 13.061], [-1.595, 3.92, 13.067], [-2.431, 1.564, 13.607], [-5.4, -1.448, 13.618], [-6.512, 2.615, 13.578], [-3.178, 5.522, 14.348], [-6.369, -3.701, 14.479], [-3.161, -0.785, 14.786], [-7.054, 0.362, 14.8], [-4.118, 3.169, 14.782], [-6.403, 2.704, 16.34], [-3.157, 5.514, 16.873], [-5.51, -1.406, 16.376], [-2.41, 1.431, 16.363], [-7.062, 0.425, 17.449], [-4.057, 3.171, 17.424], [-6.364, -3.71, 17.169], [-3.178, -0.854, 17.42], [-4.042, -3.208, 18.33], [-0.735, -0.434, 18.337], [-4.738, 0.914, 18.476], [-1.567, 3.598, 18.284], [-7.094, 0.456, 20.085], [-3.986, 3.217, 20.072], [-6.373, -3.72, 19.908], [-3.142, -0.912, 20.067], [-1.551, 3.613, 20.89], [-4.678, 0.918, 21.1], [-0.753, -0.446, 20.996], [-4.041, -3.208, 20.974], [-6.328, 2.748, 22.001], [-3.188, 5.475, 21.794], [-5.592, -1.354, 22.026], [-2.312, 1.358, 22.328], [-1.504, 3.754, 23.48], [-4.762, 0.948, 23.67], [-0.654, -0.558, 23.613], [-4.28, -3.229, 23.626]]}, "structure_relaxed_in_r2scan": {"lattice_angstrom": [[-1.594, 8.284, 0.0], [-6.377, -5.523, 0.0], [0.127, 0.755, 39.366]], "species": ["Ga", "Au", "Au", "Au", "Au", "Ga", "Ga", "Ga", "Ga", "Ga", "Ga", "Ga", "N", "N", "N", "N", "N", "N", "N", "Ga", "Ga", "Ga", "Ga", "Ga", "Ga", "Ga", "N", "N", "N", "N", "N", "N", "N", "Ga", "Ga", "Ga", "Ga", "Ga", "Ga", "Ga", "N", "N", "N", "N", "N", "N", "N", "Ga", "Ga", "Ga", "Ga", "Ga", "Ga", "Ga", "N", "N", "N", "N", "N", "N", "N", "Ga", "Ga", "Ga", "Ga", "Ga", "Ga", "Ga", "N", "N", "N", "N", "N", "N", "N", "Ga", "Ga", "Ga", "Ga", "Ga", "Ga", "Ga", "N", "N", "N", "N", "N", "N", "N", "Ga", "Ga", "Ga", "Ga", "Ga", "Ga", "Ga", "N", "N", "N", "N", "N", "N", "N", "Ga", "Ga", "Ga", "Ga", "Ga", "Ga", "Ga", "N", "N", "N", "N", "N", "N", "N", "Ga", "Ga", "Ga", "Ga", "Ga", "Ga", "Ga", "N", "N", "N", "N", "Ga", "N", "N", "N", "Ga", "Ga", "Ga", "Ga", "Ga", "Ga", "Ga", "Ga", "Ga", "Ga", "Au", "Au", "Au", "Au", "Ga", "Ga", "Ga", "Ga", "Ga", "Ga", "Ga", "Ga", "Au", "Au", "Au", "Au", "Ga", "Ga", "Ga", "Ga", "Ga", "Ga", "Ga", "Ga", "Au", "Au", "Au", "Au", "Ga", "Ga", "Ga", "Ga", "Ga", "Ga", "Ga", "Ga"], "cartesian_positions_angstrom": [[-3.399, -1.618, -14.35], [-3.441, 1.969, -14.143], [-6.086, -1.913, -14.367], [-3.438, 4.756, -15.133], [-6.562, 1.955, -14.492], [-6.873, 0.008, -12.759], [-1.347, 2.422, -12.717], [-4.73, -3.108, -12.55], [-5.013, 3.044, -12.588], [-3.076, 5.698, -12.617], [-2.717, 0.023, -12.626], [-0.127, 0.012, -12.591], [-6.401, 0.003, -10.789], [-1.58, 2.747, -10.747], [-4.803, -2.761, -10.633], [-4.804, 2.763, -10.657], [-3.225, 5.517, -10.644], [-3.164, 0.006, -10.71], [-1.585, 8.268, -10.603], [-1.6, 4.584, -10.09], [-4.799, 4.603, -10.0], [-6.381, 1.811, -10.044], [-4.797, -0.897, -10.138], [-6.39, -3.69, -10.009], [-3.189, 1.852, -10.096], [-1.596, -0.929, -9.998], [-1.595, 4.595, -8.122], [-4.791, 4.599, -8.062], [-6.379, 1.826, -8.086], [-4.788, -0.909, -8.145], [-6.385, -3.681, -8.068], [-3.189, 1.845, -8.123], [-1.602, -0.923, -8.061], [-7.968, 2.756, -7.45], [-3.186, 5.514, -7.454], [-6.378, -0.012, -7.469], [-3.204, 0.007, -7.472], [-4.789, -2.742, -7.466], [-1.606, 2.761, -7.46], [-4.785, 2.75, -7.461], [-4.785, -2.755, -5.508], [-6.38, -0.006, -5.511], [-3.194, 0.002, -5.513], [-4.784, 2.757, -5.505], [0.0, -0.001, -5.499], [-1.6, 2.761, -5.506], [-3.187, 5.519, -5.502], [-6.378, -3.68, -4.873], [-1.595, 4.6, -4.868], [-4.785, -0.919, -4.869], [-6.378, 1.836, -4.871], [-1.598, -0.92, -4.874], [-3.192, 1.84, -4.869], [-4.786, 4.601, -4.874], [-6.377, -3.682, -2.917], [-1.594, 4.602, -2.917], [-4.783, -0.92, -2.917], [-6.377, 1.841, -2.917], [-1.594, -0.92, -2.917], [-3.188, 1.841, -2.917], [-4.783, 4.602, -2.917], [-4.783, -2.761, -2.277], [-6.377, 0.0, -2.277], [-3.188, 0.0, -2.277], [-4.783, 2.761, -2.277], [0.0, 0.0, -2.277], [-1.594, 2.761, -2.277], [-3.188, 5.522, -2.277], [-4.783, -2.761, -0.32], [-6.377, 0.0, -0.32], [-3.188, 0.0, -0.32], [-4.783, 2.761, -0.32], [0.0, 0.0, -0.32], [-1.594, 2.761, -0.32], [-3.188, 5.522, -0.32], [-6.377, -3.682, 0.32], [-1.594, 4.602, 0.32], [-4.783, -0.92, 0.32], [-6.377, 1.841, 0.32], [-1.594, -0.92, 0.32], [-3.188, 1.841, 0.32], [-4.783, 4.602, 0.32], [-6.377, -3.682, 2.277], [-1.594, 4.602, 2.277], [-4.783, -0.92, 2.277], [-6.377, 1.841, 2.277], [-1.594, -0.92, 2.277], [-3.188, 1.841, 2.277], [-4.783, 4.602, 2.277], [-4.783, -2.761, 2.917], [-6.377, 0.0, 2.917], [-3.188, 0.0, 2.917], [-4.783, 2.761, 2.917], [0.0, 0.0, 2.917], [-1.594, 2.761, 2.917], [-3.188, 5.522, 2.917], [-4.779, -2.759, 4.872], [-6.374, 0.001, 4.864], [-3.187, 0.0, 4.864], [-4.779, 2.761, 4.864], [0.004, -0.001, 4.872], [-1.593, 2.762, 4.872], [-3.185, 5.523, 4.868], [-6.374, -3.681, 5.505], [-1.588, 4.607, 5.509], [-4.781, -0.913, 5.509], [-6.367, 1.839, 5.508], [-1.596, -0.92, 5.507], [-3.19, 1.837, 5.508], [-4.777, 4.599, 5.507], [-4.78, -0.903, 7.458], [-3.193, 1.832, 7.456], [-6.356, 1.836, 7.456], [-1.584, 4.609, 7.459], [-4.773, 4.598, 7.456], [-1.595, -0.918, 7.456], [-6.37, -3.68, 7.464], [-1.577, 8.258, 8.063], [-4.759, -2.737, 8.064], [-1.615, 2.766, 8.066], [-3.182, 5.525, 8.103], [-6.371, 0.008, 8.138], [-4.77, 2.76, 8.131], [-3.187, -0.002, 8.135], [-4.779, -2.728, 10.024], [-1.608, 2.741, 10.028], [-7.932, 2.751, 10.022], [-3.18, 5.527, 10.035], [-6.366, -3.682, 10.373], [-6.39, 0.031, 10.088], [-4.739, 2.769, 10.079], [-3.193, -0.03, 10.086], [-1.607, 4.608, 10.747], [-4.761, 4.618, 10.738], [-1.579, -0.937, 10.747], [-6.342, 1.883, 10.812], [-4.821, -0.917, 10.814], [-3.163, 1.805, 10.803], [-4.718, 0.92, 12.93], [-3.731, -3.386, 13.09], [-1.053, -0.544, 13.098], [-1.574, 4.008, 13.104], [-2.423, 1.66, 13.589], [-5.324, -1.425, 13.517], [-6.505, 2.572, 13.486], [-3.186, 5.593, 14.41], [-6.315, -3.676, 14.37], [-3.156, -0.682, 14.824], [-7.011, 0.344, 14.795], [-4.13, 3.236, 14.827], [-6.4, 2.57, 16.252], [-3.178, 5.472, 16.946], [-5.481, -1.472, 16.244], [-2.454, 1.43, 16.324], [-7.032, 0.311, 17.469], [-4.115, 3.155, 17.484], [-6.344, -3.771, 17.024], [-3.2, -0.848, 17.467], [-4.096, -3.185, 18.338], [-0.685, -0.447, 18.268], [-4.744, 0.926, 18.575], [-1.561, 3.501, 18.255], [-7.053, 0.375, 20.112], [-4.037, 3.195, 20.139], [-6.378, -3.746, 19.833], [-3.156, -0.896, 20.1], [-1.56, 3.539, 20.87], [-4.707, 0.914, 21.259], [-0.711, -0.459, 20.911], [-4.096, -3.174, 21.024], [-6.386, 2.777, 22.109], [-3.152, 5.483, 21.683], [-5.679, -1.353, 22.2], [-2.334, 1.371, 22.474], [-1.618, 3.69, 23.512], [-4.78, 0.971, 23.832], [-0.752, -0.45, 23.578], [-4.286, -3.241, 23.686]]}}], "notes_on_the_results": {"notes": ["the search could add or remove atoms at the chemical potentials given, as if from a reservoir, and the interface energy includes what that gained; had the two crystals been their only source, with pure elements left over, the same cells would give 1.29 J/m², or less if those elements reacted in turn"]}, "run_times": ["structure search with the learned potential PET-MAD (178 atoms): 517 s on 16 vCPUs (Intel Xeon).", "r²SCAN relaxation in our DFT code (178 atoms): 267 s on 16 vCPUs (AMD EPYC).", "r²SCAN single point in our DFT code (178 atoms): 3,095 s on 16 vCPUs (AMD EPYC)."]}